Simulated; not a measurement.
{"formula": "NiPd2Pt7Sb2", "space_group": "Cmmm", "property": "relaxed structure and formation energy", "method": {"name": "r²SCAN", "program": "our DFT code", "known_error": "On magnetic metals in our tests, it missed measured formation enthalpies by 0.08 eV per atom and volumes by 2% on average. Its competing phases and elements may have used any of our builds. Put on one zero, their energies agreed within 0.13 meV per atom in nine of ten, but about one magnetic run in fifty ended in another state."}, "notes": ["A learned potential took the relaxation's first steps, and DFT finished it. No distortion of lower symmetry was looked for, except any that an order of spins or orbitals brings, so the crystal may be unstable against one.", "The values with spin–orbit coupling rest on a further run, with no atom moved and the spins started along c. All the others leave it out. In our tests on six compounds, our DFT code and VASP differed by 0.01 eV per atom on average in the coupling's effect on the formation energy.", "The hull is built from a list of measured and predicted phases of these elements, in the same method. Most of those were relaxed by a learned potential and then loosely by DFT, which in a few left the potential's cell as it was.", "In our tests the cohesive energies of 22 transition metals missed by 0.4 eV per atom on average, and a compound carries its elements' errors in proportion.", "The states at the Fermi level are averaged over about 0.1 eV.", "A label such as Pt1 counts that element's sites, in the structure's order.", "Our list of phases has no other structure of this formula, so none was compared.", "r²SCAN can give a metal moments that are too large, or that the real one lacks, and can choose the wrong order."], "caution": "Some of these results are doubtful; see the notes after them.", "values": {"formation_energy_eV_per_atom": -0.165, "energy_above_hull_meV_per_atom": 83, "cohesive_energy_eV_per_atom": 4.97, "band_gap_eV": 0.0, "states_at_fermi_level_per_eV_per_atom": 0.7, "unenhanced_sommerfeld_coefficient_mJ_per_K2_per_mol_of_atoms": 1.65, "density_g_per_cm3": 16.05, "volume_Å3_per_atom": 16.21, "magnetic_order": "antiferromagnetic", "kind_of_order_is_decided_in_this_method": false, "net_moment_μB_per_formula_unit": 0.0, "formation_energy_with_spin_orbit_eV_per_atom": -0.143, "band_gap_with_spin_orbit_eV": 0.0, "states_at_fermi_level_with_spin_orbit_per_eV_per_atom": 0.71, "dimensions_of_bonding": 3, "is_polar": false, "nearest_neighbours_Å": {"Pd–Pt": 2.71, "Pt–Sb": 2.72, "Ni–Pt": 2.73, "Pt–Pt": 2.73}, "neighbours": {"Ni": "12 Pt (8 at 2.73, 2 at 2.76 and 2 at 2.82 Å) [cuboctahedron]", "Pd": "6 Pt (2 at 2.71 and 4 at 2.83 Å) and 4 Sb (2 at 2.76 and 2 at 2.82 Å)", "Pt1": "8 Pt at 2.73 Å and 4 Ni (2 at 2.76 and 2 at 2.82 Å) [cuboctahedron]", "Pt2": "2 Pd at 2.71 Å, 2 Sb at 2.72 Å and 4 Pt (2 at 2.76, 1 at 2.77 and 1 at 2.87 Å)", "Pt3": "2 Ni at 2.73 Å, 6 Pt (2 at 2.73, 2 at 2.76 and 2 at 2.82 Å), 2 Pd at 2.83 Å and 2 Sb at 2.84 Å [cuboctahedron]", "Sb": "6 Pt (2 at 2.72 and 4 at 2.84 Å) and 4 Pd (2 at 2.76 and 2 at 2.82 Å)"}, "shortest_distances_of_other_pairs_Å": {"Ni–Sb": 3.94, "Ni–Ni": 3.95, "Pd–Pd": 3.95, "Sb–Sb": 3.95}, "lowest_mixture_of_other_formulas": [{"formula": "Pt5Sb2", "space_group": "Cmcm", "share_of_atoms": 0.365, "formation_energy_eV_per_atom": -0.302, "structure_is_by_analogy": true}, {"formula": "Ni2Pt7", "space_group": "P-31m", "share_of_atoms": 0.281, "formation_energy_eV_per_atom": -0.093, "structure_is_from": "Alexandria"}, {"formula": "Pd8Sb3", "space_group": "R-3c", "share_of_atoms": 0.229, "formation_energy_eV_per_atom": -0.45, "structure_is_from": "the Materials Project"}, {"formula": "NiPt5", "space_group": "Cmmm", "share_of_atoms": 0.125, "formation_energy_eV_per_atom": -0.07, "structure_is_from": "Alexandria"}], "energy_above_that_mixture_meV_per_atom": 83}, "structure": {"cell": {"a": 5.523, "b": 5.635, "c": 12.5}, "sites": [["Ni", "2a", 0, 0, 0], ["Pd", "4l", 0, 0.5, 0.3138], ["Pt", "2b", 0.5, 0, 0], ["Pt", "4j", 0, 0.2544, 0.5], ["Pt", "8m", 0.25, 0.25, 0.1514], ["Sb", "4k", 0, 0, 0.3153]], "relaxed_in": "r²SCAN", "before_relaxation": {"source": "a calculated one from the Alexandria database", "space_group": "Cmmm", "cell": {"a": 5.559, "b": 5.687, "c": 12.603}, "sites": [["Ni", "2a", 0, 0, 0], ["Pd", "4l", 0, 0.5, 0.3132], ["Pt", "2b", 0.5, 0, 0], ["Pt", "4j", 0, 0.2547, 0.5], ["Pt", "8m", 0.25, 0.25, 0.1507], ["Sb", "4k", 0, 0, 0.3151]]}}, "notes_on_the_results": {"notes": ["The formation energy is relative to ferromagnetic fcc Ni, fcc Pd (ferromagnetic in r²SCAN, unlike the real metal; the moments lower that metal by about 10 meV per Pd atom), fcc Pt and rhombohedral Sb.", "The magnetic order is undecided, since the lowest states are too close to rank with confidence."]}, "run_times": {"relaxation_and_ground_state": ["The learned potential PET-OMat, first guess at the structure, which DFT may not use (12 atoms): 13 s on 4 vCPUs (AMD EPYC).", "Our DFT code, r²SCAN single point, 2 runs (12 atoms): 24 s (256 k-points, light settings) and 51 s (50 k-points, spin-polarised) on 4 vCPUs (Intel Xeon).", "Our DFT code, r²SCAN single point, 14 runs (spin-polarised): from 15 s (12 atoms, 256 k-points, light settings) to 3.9 min (48 atoms, 64 k-points, light settings) on 16 vCPUs, summing to 17 min.", "Our DFT code, r²SCAN relaxation, 2 runs (spin-polarised, 5 steps): 44 s (12 atoms, 196 k-points) and 81 s (24 atoms, 100 k-points) on 16 vCPUs (Intel Xeon).", "Our DFT code, r²SCAN single point with band energies (24 atoms, 242 k-points, bands at 128 k-points, spin-polarised): 85 s on 16 vCPUs (AMD EPYC).", "Our DFT code, r²SCAN single point with density of states (24 atoms, 60 k-points, 480-point k-mesh for the density of states, spin-polarised): 88 s on 16 vCPUs (Intel Xeon).", "Our DFT code, r²SCAN+SOC single point with density of states (24 atoms, 60 k-points, 480-point k-mesh for the density of states): 2.4 min on 16 vCPUs (AMD EPYC).", "Together these used 6.6 vCPU-hours."]}}